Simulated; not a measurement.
{"formula": "C5H5AgO4", "space_group": "P2_1", "property": "orbital make-up of the electronic states", "method": {"name": "r²SCAN+rVV10, with Löwdin's projections of the states", "program": "our DFT code", "known_error": "In our tests on 61 crystals, our DFT code and VASP agreed within 0.05 eV on a centre and 1 point on a share nine times in ten, but another choice of orbitals often changes a share by 10 to 60% of itself, and typically moves a centre by 0.1 eV, or by 0.3 for an early metal's d and 0.7 for a metal's p."}, "notes": ["Our DFT code projects the states on free atoms' orbitals, made orthogonal by Löwdin's method, and our own script averages over energy, so counts and shares are approximate.", "A shell's centre is the mean energy of the middle 80% of its filled states, over all its element's atoms, and its marks are the means around their 10% and 90% points. Its count includes its share of the bonds, so a formally empty shell has one too.", "Energies are from the valence-band top, and states are counted down to −12 eV. A shell may have gaps between its marks, so its centre is a mean and needn't be a level. Weight in a distant band can pull a mark far out, and the centre too.", "The shares of the highest filled and the lowest empty state are means over any states that are degenerate with them. Those within 0.3 eV can differ, since a flatter band nearby can outweigh that state.", "The remaining notes are on the crystal's structure and ground state.", "r²SCAN+rVV10 puts Cu's and Ag's filled d levels too high, so such a compound's gap is typically 0.6 to 1.1 eV too narrow, and can close."], "caution": "Some of these results are doubtful; see the notes after them.", "structure": {"cell": {"a": 9.316, "b": 5.282, "c": 12.572, "beta": 108.27}, "sites": [["Ag", "2a", 0.1643, 0, 0.2772], ["Ag", "2a", 0.3215, 0.5562, 0.2958], ["H", "2a", 0.0748, 0.269, 0.6437], ["H", "2a", 0.1095, 0.0219, 0.0543], ["H", "2a", 0.1423, 0.6879, 0.8901], ["H", "2a", 0.1607, 0.7022, 0.6624], ["H", "2a", 0.2599, 0.1507, 0.6739], ["H", "2a", 0.261, 0.37, 0.0236], ["H", "2a", 0.265, 0.8106, 0.081], ["H", "2a", 0.3284, 0.568, 0.7546], ["H", "2a", 0.3371, 0.8224, 0.5627], ["H", "2a", 0.412, 0.1911, 0.111], ["C", "2a", 0.0176, 0.0354, 0.8395], ["C", "2a", 0.1599, 0.8907, 0.9046], ["C", "2a", 0.1672, 0.2978, 0.5097], ["C", "2a", 0.1838, 0.3033, 0.6319], ["C", "2a", 0.2069, 0.9678, 0.0289], ["C", "2a", 0.2504, 0.5643, 0.6696], ["C", "2a", 0.3166, 0.1852, 0.0342], ["C", "2a", 0.3297, 0.623, 0.5821], ["C", "2a", 0.3713, 0.1404, 0.935], ["C", "2a", 0.485, 0.4995, 0.6194], ["O", "2a", 0.0334, 0.2616, 0.8161], ["O", "2a", 0.1056, 0.4149, 0.1803], ["O", "2a", 0.1018, 0.1414, 0.4407], ["O", "2a", 0.2357, 0.4992, 0.4811], ["O", "2a", 0.284, 0.9637, 0.8665], ["O", "2a", 0.409, 0.1279, 0.3162], ["O", "2a", 0.474, 0.2391, 0.9114], ["O", "2a", 0.4927, 0.273, 0.5914]], "relaxed_in": "r²SCAN+rVV10", "starting_structure": "a measured one from the Crystallography Open Database"}, "values": {"filled_shells": {"Ag 4d": {"electrons_per_atom": 9.9, "centre_eV": -1.97, "lower_mark_eV": -3.5, "upper_mark_eV": -0.8}, "H 1s": {"electrons_per_atom": 0.7, "centre_eV": -5.87, "lower_mark_eV": -10.3, "upper_mark_eV": -3.1}, "C 2p": {"electrons_per_atom": 2.4, "centre_eV": -5.95, "lower_mark_eV": -9.8, "upper_mark_eV": -3.0}, "O 2p": {"electrons_per_atom": 4.6, "centre_eV": -4.48, "lower_mark_eV": -8.5, "upper_mark_eV": -1.4}}, "shares_within_0.3_eV_of_the_valence_band_top_percent": {"Ag 4d": 61, "O 2p": 34, "C 2p": 2, "the rest": 3}, "shares_within_0.3_eV_of_the_conduction_band_bottom_percent": {"C 2p": 22, "O 2p": 20, "H 1s": 5, "Ag 4d": 4, "the rest": 49}, "shares_of_the_highest_filled_state_percent": {"Ag 4d": 58, "O 2p": 37, "C 2p": 1, "the rest": 3}, "shares_of_the_lowest_empty_state_percent": {"O 2p": 15, "C 2p": 8, "Ag 4d": 6, "H 1s": 3, "the rest": 67}}, "ground_state": {"method": "r²SCAN+rVV10", "program": "our DFT code", "energy_above_hull_meV_per_atom": 205, "magnetic_order": "none"}, "notes_on_the_results": {"notes": ["What a shell has below the lowest energy that is counted, as in the 2s bands of N, O and F, is left out, so its count can be short. That limit may run through a band here, so the marks and centres of H 1s may depend on it.", "The rest of the states lies in shells that aren't named, such as most elements' outer s, or in no orbital, as between the atoms. At the conduction-band bottom it is so large that the named shells are a poor description. Most metals' empty p shells aren't projected on, so their neighbours' counts and shares take in part of that weight.", "The remaining notes are on the crystal's structure and ground state.", "Its volume ends 7% smaller than in the measured structure from which it began. The calculation leaves out thermal and zero-point expansion."]}, "run_times": {"this_property": ["Our DFT code, r²SCAN+rVV10 single point with density of states (60 atoms, 45 k-points, 385-point k-mesh for the density of states): 3.6 min on 16 vCPUs (AMD EPYC)."]}}